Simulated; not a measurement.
{"formula": "RbNiRhF6", "space_group": "P312", "property": "orbital make-up of the electronic states", "method": {"name": "r²SCAN+U (U = 2.4 eV on Ni), with Löwdin's projections of the states", "program": "our DFT code", "known_error": "In our tests on eleven compounds of Cr to Ni, VASP's U, which acts on other orbitals than our DFT code's, gave the d states 1 to 9 points more of the valence edge, in one made the lowest empty state another band's, and moved the d states' centre up by up to 0.4 eV and the anion's p down by up to 0.6 in the five where those were compared, while another choice of orbitals often changes a share by 10 to 60% of itself."}, "notes": ["Our DFT code projects the states on free atoms' orbitals, made orthogonal by Löwdin's method, and our own script averages over energy, so counts and shares are approximate.", "A shell's centre is the mean energy of the middle 80% of its filled states, over all its element's atoms, and its marks are the means around their 10% and 90% points. Its count includes its share of the bonds, so a formally empty shell has one too.", "What a shell has below the lowest energy that is counted, as in the 2s bands of N, O and F, is left out, so its count can be short.", "Energies are from the valence-band top, and states are counted down to −12 eV, or −17 for Rb 4p. A shell may have gaps between its marks, so its centre is a mean and needn't be a level. Weight in a distant band can pull a mark far out, and the centre too.", "The U lowers the filled states of the shell that it acts on and raises the empty ones, so these figures depend on its size.", "The shares of the highest filled and the lowest empty state are means over any states that are degenerate with them. Those within 0.3 eV can differ, since a flatter band nearby can outweigh that state.", "The rest of the states lies in shells that aren't named, such as most elements' outer s, or in no orbital, as between the atoms. Most metals' empty p shells aren't projected on, so their neighbours' counts and shares take in part of that weight.", "These states are calculated without spin–orbit coupling, which would split Rb 4p.", "The remaining notes are on the crystal's structure and ground state.", "In our tests on five chlorides and bromides, the gap in r²SCAN with a U was up to 1.5 eV too narrow. We have tested no fluoride, whose gap may be several eV too narrow.", "r²SCAN+U can choose the wrong magnetic order, or give one to a crystal that really has none."], "caution": "The crystal's structure or ground state is in some doubt; see the notes after the results.", "values": {"filled_shells": {"Rb 4p": {"electrons_per_atom": 6.0, "centre_eV": -8.83, "lower_mark_eV": -8.9, "upper_mark_eV": -8.3}, "Ni 3d": {"electrons_per_atom": 8.1, "centre_eV": -2.85, "lower_mark_eV": -5.9, "upper_mark_eV": -1.6}, "Rh 4d": {"electrons_per_atom": 7.1, "centre_eV": -1.71, "lower_mark_eV": -5.9, "upper_mark_eV": 0.0}, "F 2p": {"electrons_per_atom": 5.6, "centre_eV": -4.28, "lower_mark_eV": -5.9, "upper_mark_eV": -2.3}}, "shares_within_0.3_eV_of_the_valence_band_top_percent": {"Rh 4d": 74, "F 2p": 24, "Ni 3d": 1, "the rest": 1}, "shares_within_0.3_eV_of_the_conduction_band_bottom_percent": {"Rh 4d": 66, "F 2p": 28, "Ni 3d": 1, "the rest": 5}, "shares_of_the_highest_filled_state_percent": {"Rh 4d": 71, "F 2p": 27, "Ni 3d": 1, "the rest": 1}, "shares_of_the_lowest_empty_state_percent": {"Rh 4d": 66, "F 2p": 26, "Ni 3d": 2, "the rest": 6}, "other_spins_edge_below_the_valence_band_top_eV": 0.01, "other_spins_edge_above_the_conduction_band_bottom_eV": 0.0, "top_and_bottom_have_opposite_spins": true}, "structure": {"cell": {"a": 5.275, "c": 6.206}, "sites": [["Rb", "1a", 0, 0, 0], ["Ni", "1d", "1/3", "2/3", 0.5], ["Rh", "1f", "2/3", "1/3", 0.5], ["F", "6l", 0.3642, 0.0045, 0.6743]], "relaxed_in": "r²SCAN+U (U = 2.4 eV on Ni)", "starting_structure": "a calculated one from the Alexandria database"}, "ground_state": {"method": "r²SCAN+U", "program": "our DFT code", "energy_above_hull_meV_per_atom": 5, "magnetic_order": "ferromagnetic", "kind_of_order_is_decided_in_this_method": false}, "notes_on_the_results": {"notes": ["The highest energy at which Rb 4p holds most of the states is −8.69 eV, and the next band begins 2.35 eV above that.", "The remaining notes are on the crystal's structure and ground state.", "The magnetic order is undecided, since the lowest states are too close to rank with confidence."]}, "run_times": {"this_property": ["Our DFT code, r²SCAN+U single point with density of states (9 atoms, 144 k-points, 1,296-point k-mesh for the density of states, spin-polarised): 43 s on 16 vCPUs (Intel Xeon)."]}}